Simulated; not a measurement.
{"subject": "SiGe with Al on 0.926% of the Ge sites (2.2×10²⁰ cm⁻³)", "series": ["Dopants on 0.926% of the Ge sites of SiGe (2.2×10²⁰ cm⁻³)", "Al on Ge in SiGe"], "host": {"name": "SiGe", "space_group": "F-43m", "conventional_vectors_ang": {"a": [5.547, 0.0, 0.0], "b": [0.0, 5.547, 0.0], "c": [0.0, 0.0, 5.547]}, "about": "Its lattice was relaxed beforehand in our DFT code, with r²SCAN. It's an ordered model of an alloy whose real crystals are usually disordered.", "conduction_edge_at": "0.83 of the way from Γ to X", "valence_edge_at": "Γ"}, "cell": {"about": "One neutral dopant in a periodic cell with the undoped lattice, so the dopants form an ordered array, all of them substitutional, with no pairs, clusters or compensating defects. It doesn't show whether so much can be dissolved, or how much of it would be active in a real sample. In particular, one neutral dopant can't form a negative DX centre by taking another's electron.", "formula": "Ge107Si108Al", "nearest_dopants_apart_ang": 16.6, "vectors_ang": [[16.64, 0.0, 0.0], [0.0, 16.64, 0.0], [0.0, 0.0, 16.64]]}, "structure": {"method": "r²SCAN in VASP 6.6.1 (our patched build), on a k-mesh of 3×3×3, through Γ, with our own optimiser. PBEsol first relaxed 6 starts with no symmetry in a cell of 64 atoms: the dopant on its site, with its neighbours moved out or in, with a bond broken in either of two ways, and shaken. r²SCAN then relaxed the lowest few there, each with the symmetry that it nearly had, and the best once more with no symmetry and a bond stretched. The lowest, and up to three others that might be lower at this concentration, were then relaxed in this cell. A form with less symmetry is taken only if it's lower by about 0.03 eV. In r²SCAN, a dopant whose valence differs from the replaced atom's began with a moment, and unless one is given lost it, or was lower without it. A hybrid's own relaxation, which wasn't run, might trap a carrier that this leaves free.", "site": "Ge site, beside 4 Si", "point_group": "-43m", "keeps_the_site's_symmetry": true, "dopant's_move_ang": 0.0, "bonds_ang": ["Si 2.417", "Si 2.417", "Si 2.417", "Si 2.417"], "the_replaced_atom's_bonds_ang": ["Si 2.402", "Si 2.402", "Si 2.402", "Si 2.402"], "atoms_near_the_dopant_ang": ["Al 0.000 0.000 0.000", "Si -1.395 -1.395 1.395", "Si -1.395 1.395 -1.395", "Si 1.395 -1.395 -1.395", "Si 1.395 1.395 1.395", "Ge 0.017 2.778 2.778", "Ge -0.017 2.778 -2.778", "Ge -0.017 -2.778 2.778", "Ge 0.017 -2.778 -2.778", "Ge 2.778 0.017 2.778", "Ge 2.778 -0.017 -2.778", "Ge 2.778 2.778 0.017", "Ge 2.778 -2.778 -0.017", "Ge -2.778 -0.017 2.778", "Ge -2.778 0.017 -2.778", "Ge -2.778 2.778 -0.017", "Ge -2.778 -2.778 0.017"]}, "lattice_strain": {"method": "r²SCAN in VASP 6.6.1 (our patched build): the doped cell's stress, less the undoped cell's and corrected for the plane waves' cutoff and the forces left on its atoms, over the host's stiffness. This is the strain that would free the cell, to first order, averaged over the dopant's orientations. It includes the free carriers' own effect. The bands below are at the undoped lattice, and the gap's further change is the undoped host's under this strain, in r²SCAN.", "known_error": "Against measured lattices, for 17 dopants in Si, Ge, diamond, GaAs, GaSb and two oxides, the median error in the strain over the dopants' density was 0.25 Å³, or 9%, with every sign right, which passed our check. In those oxides, Nb's in SrTiO₃ was 1% too large, and Sn's in In₂O₃ 37% too small. It has no layered host.", "mean_linear_strain_percent": 0.025, "linear_strain_over_the_dopants'_density_ang3": 1.15, "gap's_further_change_eV": 0.001}, "bands": {"method": "Each method is a self-consistent run in VASP 6.6.1 (our patched build) on the structure above, with a Gaussian smearing of 0.08 eV and no spin–orbit coupling. Our own script unfolds its orbitals by projecting them on the host's Bloch states. A doped cell's band edge is where most of the weight of the host's edge state has gone, so the dopant's own states may lie in the gap beyond it. Where the dopant splits degenerate states, an edge or valley is the mean of those that fold onto one k-point of the cell. Changes are from the same cell with no dopant, and an edge's own shift is against the mean potential at the cores of the host's atoms beyond the dopant's neighbours. A share on an atom is that of the weight within all the atoms' spheres. Carriers count as free where over half of their orbital (or 35%, if that gives a whole number of them) lies on the host's few states nearest the edge, or nearly all on its nearest dozen, and the edge itself holds some. Two filled orbitals that share one such state evenly count as one. The plane waves reach 330 eV, with the PAW files Al_GW, Ge_GW and Si_GW. The undoped host's Fermi surface for that many carriers comes from fine k-meshes of its primitive cell, in the same method, at 0 K, and gives the rigid bands' values. The unfolded band's shift and slope at 4 pairs of k-points then give the values with the dopant, and those with the same carriers in a uniform background in its place. Those points lie away from the array's Bragg planes, on HSE06's surface for the nearest of 0.5, 1, 2 or 3 carriers in the cell. An ordered array also slows an orbital just by mixing in the host's states that it folds nearby, as a random alloy wouldn't. So the slope is divided by that which the same mixture of up to 14 of the nearest would have in the rigid bands. The Fermi level and the edges keep the array's repulsion between those states, except among nearly level ones, whose mean is taken. The optical mass is ne²/ε₀ωp², with ωp unscreened, so a measured plasma edge lies lower by about √ε∞. It has no enhancement by phonons. None of these functionals has the carriers' dynamical screening, which narrows a real doped crystal's gap, and only the hybrid has part of their exchange. The array folds host states near the valence edge onto each other, and the dopant's self-consistent potential mixes them. The scattering potential is the root-mean-square matrix element between those that first become nearly level, about 0.14 eV from the edge and 0.38 Å⁻¹ apart, times the cell's volume. Where a second band is nearly level at the same wavevector, the mean includes the element with it too, which may be zero by symmetry. In the Born approximation the rate of scattering between them goes as its square. It isn't a mobility, and says nothing of scattering between other states. It's left out where the dopant mixes them strongly with further levels.", "known_error": "The masses missed our check against measured plasma energies: for 10 pairs of host and dopant, HSE06's median error was 32%, and the meta-GGAs' 19 to 34%. In HSE06, Mo in In₂O₃ got no mass, and counts as a miss. P in Ge was within 1%, Sn in In₂O₃ about 10% too light, C in GaAs 45% too heavy, and Nb in SrTiO₃ 65% too light. Two labs' masses for Al in ZnO themselves differ by a factor of 1.8. The rise of the absorption edge, or of the Fermi level over the valence edge, missed our check: for 10 donors in oxides and GaN, HSE06's was always above the measured one, by a median of 0.24 eV, or 82%, and the meta-GGAs' by 0.23 to 0.29 eV. It had the right order in 39 of the 41 pairs of one lab's samples that differ by over 0.05 eV. The gap's narrowing by carriers missed our check: for Si in β-Ga₂O₃ and Zn in GaAs, HSE06 gave only about 12% of that inferred from measurements, and the meta-GGAs about 5%. In our tests on F in ZnO and Al in Si, a cutoff of 620 eV with finer grids moved the meta-GGAs' change of gap, Fermi level and mass by at most 1%. For Al in 54 atoms of Si, a finer k-mesh moved HSE06's by 3%, 1% and under 1%. The array's shape matters. For 147 dopants in two shapes of cell, scaled to one concentration, r²SCAN's change of gap differed by a median of 0.012 eV (28% of it), and for one in ten by over 0.04 eV, or more than its own size. Between two shapes of cell, for 120 donors and acceptors in r²SCAN, the dopant's effect on the Fermi level differed by a median of 0.006 eV (2% of its depth), and for one in ten by over 0.04 eV (9%). Its effect on the mass differed by under 4% of the mass for nine in ten.", "r²SCAN, a meta-GGA": {"k_mesh": "3×3×3, through Γ", "spin": "It was run without spin.", "outcome": "Each dopant gives 1 free hole to the host's valence band, or 2.2×10²⁰ cm⁻³.", "undoped_gap_eV": 0.774, "gap_change_eV": -0.021, "conduction_edge": {"shift_eV": 0.015, "weight_kept_percent": 99, "on_the_dopant_percent": 0.2}, "valence_edge": {"shift_eV": 0.036, "weight_kept_percent": 98, "on_the_dopant_percent": 0.8}, "next_valleys": [{"band": "conduction", "at": "L", "from_the_edge_when_undoped_eV": 0.421, "change_eV": 0.005}], "free_holes": {"with_the_dopant": {"fermi_level_below_the_valence_edge_eV": 0.133, "fermi_level_below_the_conduction_edge_eV": 0.885, "optical_mass_in_electron_masses": 0.284, "unscreened_plasma_energy_eV": 1.03}, "undoped_in_a_uniform_background": {"gap_change_eV": 0.005, "fermi_level_below_the_valence_edge_eV": 0.137, "optical_mass_in_electron_masses": 0.28, "unscreened_plasma_energy_eV": 1.03}, "undoped_with_rigid_bands": {"fermi_level_below_the_valence_edge_eV": 0.137, "optical_mass_in_electron_masses": 0.28, "unscreened_plasma_energy_eV": 1.03, "states_at_the_fermi_level_per_eV_cm3": 2.5e+21}, "rigid_bands'_change_with_spin_orbit_coupling": {"fermi_level's_depth_eV": 0.051, "optical_mass_percent": 19}}, "band_at_the_fermi_surface": {"slope_over_the_undoped_band's": 0.99, "at_each_pair_of_k_points": [0.99, 0.99, 0.99, 0.98], "with_only_the_seven_nearest_put_down_to_the_array": 0.98, "with_the_array's_own_slowing": 0.97, "weight_kept_percent": 95, "on_the_dopant_percent": 1.0, "mostly_in_its_shell": "p", "on_the_replaced_atom_when_undoped_percent": 0.6}, "scattering_potential_for_holes_eV_ang3": 84.0}, "TASK, a meta-GGA made for band gaps": {"k_mesh": "3×3×3, through Γ", "spin": "It was run without spin.", "outcome": "Each dopant gives 1 free hole to the host's valence band, or 2.2×10²⁰ cm⁻³.", "undoped_gap_eV": 1.105, "gap_change_eV": -0.026, "conduction_edge": {"shift_eV": 0.015, "weight_kept_percent": 99, "on_the_dopant_percent": 0.2}, "valence_edge": {"shift_eV": 0.041, "weight_kept_percent": 98, "on_the_dopant_percent": 0.8}, "next_valleys": [{"band": "conduction", "at": "L", "from_the_edge_when_undoped_eV": 0.541, "change_eV": 0.005}], "free_holes": {"with_the_dopant": {"fermi_level_below_the_valence_edge_eV": 0.148, "fermi_level_below_the_conduction_edge_eV": 1.228, "optical_mass_in_electron_masses": 0.26, "unscreened_plasma_energy_eV": 1.07}, "undoped_in_a_uniform_background": {"gap_change_eV": 0.005, "fermi_level_below_the_valence_edge_eV": 0.153, "optical_mass_in_electron_masses": 0.256, "unscreened_plasma_energy_eV": 1.08}, "undoped_with_rigid_bands": {"fermi_level_below_the_valence_edge_eV": 0.153, "optical_mass_in_electron_masses": 0.256, "unscreened_plasma_energy_eV": 1.08, "states_at_the_fermi_level_per_eV_cm3": 2.2e+21}}, "band_at_the_fermi_surface": {"slope_over_the_undoped_band's": 0.98, "at_each_pair_of_k_points": [0.99, 0.99, 0.99, 0.98], "with_only_the_seven_nearest_put_down_to_the_array": 0.98, "with_the_array's_own_slowing": 0.97, "weight_kept_percent": 95, "on_the_dopant_percent": 1.0, "mostly_in_its_shell": "p", "on_the_replaced_atom_when_undoped_percent": 0.6}, "scattering_potential_for_holes_eV_ang3": 95.0}, "LAK, a meta-GGA made for gaps and bonding": {"k_mesh": "3×3×3, through Γ", "spin": "It was run without spin.", "outcome": "Each dopant gives 1 free hole to the host's valence band, or 2.2×10²⁰ cm⁻³.", "undoped_gap_eV": 1.112, "gap_change_eV": -0.024, "conduction_edge": {"shift_eV": 0.016, "weight_kept_percent": 99, "on_the_dopant_percent": 0.2}, "valence_edge": {"shift_eV": 0.04, "weight_kept_percent": 97, "on_the_dopant_percent": 0.9}, "next_valleys": [{"band": "conduction", "at": "L", "from_the_edge_when_undoped_eV": 0.45, "change_eV": 0.005}], "free_holes": {"with_the_dopant": {"fermi_level_below_the_valence_edge_eV": 0.129, "fermi_level_below_the_conduction_edge_eV": 1.216, "optical_mass_in_electron_masses": 0.301, "unscreened_plasma_energy_eV": 0.997}, "undoped_in_a_uniform_background": {"gap_change_eV": 0.004, "fermi_level_below_the_valence_edge_eV": 0.134, "optical_mass_in_electron_masses": 0.296, "unscreened_plasma_energy_eV": 1.01}, "undoped_with_rigid_bands": {"fermi_level_below_the_valence_edge_eV": 0.134, "optical_mass_in_electron_masses": 0.296, "unscreened_plasma_energy_eV": 1.01, "states_at_the_fermi_level_per_eV_cm3": 2.5e+21}}, "band_at_the_fermi_surface": {"slope_over_the_undoped_band's": 0.98, "at_each_pair_of_k_points": [0.99, 0.98, 0.98, 0.98], "with_only_the_seven_nearest_put_down_to_the_array": 0.98, "with_the_array's_own_slowing": 0.96, "weight_kept_percent": 94, "on_the_dopant_percent": 1.2, "mostly_in_its_shell": "p", "on_the_replaced_atom_when_undoped_percent": 0.5}, "scattering_potential_for_holes_eV_ang3": 92.0}, "no_result": {"HSE06": "It wasn't run in this cell."}, "agreement": "The methods agree on the number of free carriers. At the undoped lattice the gap narrows in r²SCAN, TASK and LAK. Against the rigid bands', the optical mass changes by no more than 8% in r²SCAN, TASK and LAK."}, "run_times": ["PBEsol relaxation of a doped cell in VASP, 6 runs (64 atoms): 176 to 397 s each on 8 vCPUs (AMD EPYC, Intel Xeon).", "r²SCAN relaxation of a doped cell in VASP (64 atoms): 260 s on 16 vCPUs (Intel Xeon).", "r²SCAN relaxation of a doped cell in VASP, 2 runs (64 to 216 atoms): 1,154 to 2,693 s each on 32 vCPUs (AMD EPYC).", "r²SCAN bands of the doped cell in VASP (216 atoms): 2,896 s on 32 vCPUs (AMD EPYC).", "r²SCAN bands of the undoped cell in VASP (216 atoms): 2,831 s on 32 vCPUs (AMD EPYC).", "r²SCAN bands of the undoped cell with carriers in a uniform background in VASP (216 atoms): 2,676 s on 32 vCPUs (AMD EPYC).", "TASK bands of the doped cell in VASP (216 atoms): 2,844 s on 32 vCPUs (AMD EPYC).", "TASK bands of the undoped cell in VASP (216 atoms): 2,156 s on 32 vCPUs (AMD EPYC).", "TASK bands of the undoped cell with carriers in a uniform background in VASP (216 atoms): 2,442 s on 32 vCPUs (AMD EPYC).", "LAK bands of the doped cell in VASP (216 atoms): 1,716 s on 32 vCPUs (Intel Xeon).", "LAK bands of the undoped cell in VASP (216 atoms): 3,236 s on 32 vCPUs (AMD EPYC).", "LAK bands of the undoped cell with carriers in a uniform background in VASP (216 atoms): 2,493 s on 32 vCPUs (Intel Xeon).", "r²SCAN stress of the doped cell in VASP (216 atoms): 2,355 s on 32 vCPUs (AMD EPYC).", "r²SCAN stress of the undoped cell in VASP (216 atoms): 1,239 s on 32 vCPUs (Intel Xeon)."]}